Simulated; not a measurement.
{"formula": "C8H8CoN4O2S2", "space_group": "P2_1/c", "property": "one free layer's structure and bands, and the energy to peel it off the crystal", "method": {"name": "r²SCAN+rVV10, with HSE06 for the gap that is marked so", "program": "dft", "known_error": "Layers with moments or a Hubbard U are all but untested against measurement, and in our tests of r²SCAN+rVV10 on others its exfoliation energies lay within the wide scatter of measurements for three crystals and 35% under the one measurement for a fourth, the gaps of 11 monolayers were on average a fifth narrower than tunnelling spectra give on a substrate (which itself narrows them), and the ionisation energies of three dichalcogenides were within 0.15 eV of the usual values on a substrate, so that with the narrow gaps their affinities came out 0.4 to 0.6 eV too large, while wide-gap BN's ionisation energy was 1.5 eV too small. Those tests were all without HSE06."}, "notes": ["The gap is called direct or indirect in the zone of the layer's magnetic cell.", "Here k is in the reciprocal vectors of the layer's cell.", "The layer's values leave out spin–orbit coupling.", "The free layer keeps the order of spins that it has within the crystal, and no other was tried.", "The shortest contact between the crystal's layers is H–H.", "The layer was relaxed with about 14 Å of vacuum between its images, keeping its symmetry, and wasn't tested for distortions or unstable vibrations. Its cell is converged to about 0.3% by its stress, with any steps made between relaxations in fixed cells.", "The space group and the ground state are the bulk crystal's, as are the sizes of the errors in the later notes, though their warnings about the method hold for the layer too.", "The remaining notes are on the crystal's structure and ground state.", "Without a U, the gap in r²SCAN+rVV10 of a compound with moments on an open d shell can be several times too narrow.", "r²SCAN+rVV10 can choose the wrong magnetic order, or give one to a crystal that really has none."], "caution": "Some of these results are doubtful; see the notes after them.", "structure": {"free_layer": {"layer_group_in_its_standard_setting": "p-1", "cell": {"a": 5.688, "b": 13.6, "gamma": 96.37}, "columns": ["element", "x", "y", "height_Å", "moment_within_its_sphere_μB"], "atoms": [["Co", 0.0, 0.0, 0.0, 2.44], ["Co", 0.0, 0.5, 0.0, -2.44], ["C", 0.7755, 0.2762, -2.389, 0.0], ["C", 0.7755, 0.7762, -2.389, 0.0], ["C", 0.5203, 0.4941, -1.559, 0.0], ["C", 0.5203, 0.9941, -1.559, 0.0], ["C", 0.6295, 0.2633, -1.168, -0.01], ["C", 0.6295, 0.7633, -1.168, 0.01], ["C", 0.4053, 0.2143, -1.15, 0.01], ["C", 0.4053, 0.7143, -1.15, -0.01], ["C", 0.5947, 0.2857, 1.15, -0.01], ["C", 0.5947, 0.7857, 1.15, 0.01], ["C", 0.3705, 0.2366, 1.168, 0.01], ["C", 0.3705, 0.7367, 1.168, -0.01], ["C", 0.4797, 0.0059, 1.559, 0.0], ["C", 0.4797, 0.5059, 1.559, 0.0], ["C", 0.2245, 0.2238, 2.389, 0.0], ["C", 0.2245, 0.7238, 2.389, 0.0], ["O", 0.0663, 0.1526, -0.051, 0.02], ["O", 0.0663, 0.6526, -0.051, -0.02], ["O", 0.9337, 0.3474, 0.051, -0.02], ["O", 0.9337, 0.8474, 0.051, 0.02], ["N", 0.7135, 0.0061, -1.132, 0.03], ["N", 0.7135, 0.5061, -1.132, -0.03], ["N", 0.2779, 0.1999, -0.012, -0.02], ["N", 0.2779, 0.6999, -0.012, 0.02], ["N", 0.7221, 0.3001, 0.012, 0.02], ["N", 0.7221, 0.8001, 0.012, -0.02], ["N", 0.2866, 0.4939, 1.132, -0.03], ["N", 0.2866, 0.9939, 1.132, 0.03], ["H", 0.6835, 0.2374, -3.221, 0.0], ["H", 0.6835, 0.7374, -3.221, 0.0], ["H", 0.8152, 0.3544, -2.631, 0.0], ["H", 0.8152, 0.8544, -2.631, 0.0], ["H", 0.9433, 0.2467, -2.212, 0.0], ["H", 0.9433, 0.7467, -2.212, 0.0], ["H", 0.3212, 0.1817, -2.036, 0.0], ["H", 0.3212, 0.6817, -2.036, 0.0], ["H", 0.6787, 0.3183, 2.036, 0.0], ["H", 0.6787, 0.8183, 2.036, 0.0], ["H", 0.0567, 0.2533, 2.212, 0.0], ["H", 0.0567, 0.7533, 2.212, 0.0], ["H", 0.1848, 0.1456, 2.631, 0.0], ["H", 0.1848, 0.6456, 2.631, 0.0], ["H", 0.3165, 0.2626, 3.221, 0.0], ["H", 0.3165, 0.7626, 3.221, 0.0], ["S", 0.2507, 0.478, -2.131, -0.02], ["S", 0.2507, 0.978, -2.131, 0.02], ["S", 0.7493, 0.022, 2.131, 0.02], ["S", 0.7493, 0.522, 2.131, -0.02]], "relaxed_in": "r²SCAN+rVV10"}, "bulk_crystal": {"cell": {"a": 5.693, "b": 14.158, "c": 6.802, "beta": 96.58}, "sites": [["Co", "2a", 0, 0, 0], ["C", "4e", 0.2151, 0.1662, 0.4506], ["C", "4e", 0.366, 0.0813, 0.4741], ["C", "4e", 0.4094, 0.5821, 0.9277], ["C", "4e", 0.4809, 0.1091, 0.0147], ["O", "4e", 0.0665, 0.5066, 0.804], ["N", "4e", 0.2781, 0.5026, 0.8996], ["N", "4e", 0.2875, 0.0792, 0.9905], ["H", "4e", 0.05, 0.1527, 0.5128], ["H", "4e", 0.1694, 0.1834, 0.2946], ["H", "4e", 0.3068, 0.2257, 0.5257], ["H", "4e", 0.3288, 0.646, 0.865], ["S", "4e", 0.2509, 0.6507, 0.4529]], "relaxed_in": "r²SCAN+rVV10", "starting_structure": "a measured one from the Crystallography Open Database"}}, "values": {"exfoliation_energy_meV_per_Å2": 13.8, "exfoliation_energy_meV_per_atom": 21, "layer_band_gap_eV": 1.35, "layer_gap_is_direct": true, "layer_valence_top_at": "k = (0, 0.5)", "layer_conduction_bottom_at": "k = (0, 0.5)", "layer_band_gap_hse06_eV": 2.61, "layer_ionisation_energy_eV": 4.93, "layer_electron_affinity_eV": 3.58, "layer_magnetic_order": "antiferromagnetic", "layer_thickness_between_outermost_nuclei_Å": 6.44, "layer_strain_when_freed_percent": {"least": -0.2, "greatest": 0.1}, "layer_spacing_in_the_crystal_Å": 7.08, "shortest_contact_between_layers_Å": 2.44}, "ground_state": {"method": "r²SCAN+rVV10", "program": "dft", "energy_above_hull_meV_per_atom": 371, "magnetic_order": "antiferromagnetic"}, "notes_on_the_results": {"notes": ["Where the edges lie is less sure than the gap, since other valleys may come close.", "In HSE06, by the DFT code, at the same positions and without spin–orbit coupling, the layer's gap is 2.61 eV. The crystal's gap in HSE06 is 2.76 eV.", "The cell given is the layer's magnetic one, with 2 times the area of its chemical cell."]}, "run_times": {"this_property": ["r²SCAN+rVV10 single point, 11 runs (spin-polarised): from 18 s (50 atoms, 8 k-points, cell with vacuum) to 83 s (100 atoms, 16 k-points) on 16 vCPUs (AMD EPYC), summing to 11 min.", "r²SCAN+rVV10 relaxation in a fixed cell, 7 runs (spin-polarised): from 25 s (50 atoms, 8 k-points, cell with vacuum, 4 steps) to 4.0 min (100 atoms, 16 k-points, 10 steps) on 16 vCPUs (AMD EPYC), summing to 8.9 min.", "r²SCAN+rVV10 single point with band energies, 3 runs (50 atoms, 8 k-points, spin-polarised, cell with vacuum): from 28 s (bands at 15 k-points) to 1.8 min (bands at 58 k-points) on 16 vCPUs (AMD EPYC), summing to 3.8 min.", "HSE06 single point with band energies, 2 runs (spin-polarised): 80 s (50 atoms, 4 k-points, bands at 2 k-points, cell with vacuum) and 2.3 min (100 atoms, 6 k-points, bands at 1 k-point) on 32 vCPUs (AMD EPYC).", "Together these used 8.4 vCPU-hours."]}}